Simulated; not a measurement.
{"formula": "CuBS2", "space_group": "I-42d", "property": "electronic permittivity and Born charges", "method": {"name": "HSE06 perturbation theory, with the ions held, on the structure from r²SCAN", "program": "dft", "known_error": "In our tests of HSE06 on 19 crystals without moments, the electronic permittivity was typically 2% from the measured one, and at worst 35% too low."}, "notes": ["The indices and the reflectance, at normal incidence, hold well below the gap and above the vibrations, and the polarisability is by Clausius and Mossotti's relation. A single permittivity is a mean over directions, and the single index and the reflectance follow from the mean electronic permittivity. The principal indices are listed lowest first, and the birefringence is their spread.", "Tensors have x along a and y in the plane of a and b, and a Born tensor is that of the atom at its site's listed position, with a row for each direction of the field.", "The structure's stability wasn't tested in HSE06.", "The remaining notes are on the crystal's structure and ground state.", "r²SCAN puts Cu's and Ag's filled d levels too high, so such a compound's gap is typically 0.6 to 1.1 eV too narrow, and can close."], "structure": {"cell": {"a": 4.988, "c": 9.041}, "sites": [["Cu", "4a", 0, 0, 0], ["B", "4b", 0, 0, 0.5], ["S", "8d", 0.303, 0.25, 0.125]], "relaxed_in": "r²SCAN", "starting_structure": "a calculated one from the Materials Project"}, "values": {"electronic_permittivity": 6.88, "refractive_index": 2.62, "principal_refractive_indices": [2.598, 2.637, 2.637], "birefringence": 0.039, "reflectance_below_the_gap": 0.201, "electronic_polarisability_Å3_per_formula_unit": 8.89, "electronic_permittivity_tensor": [[6.95, 0, 0], [0, 6.95, 0], [0, 0, 6.75]], "born_charges_e": [{"site": "Cu", "mean": 0.56, "tensor": [[0.63, -0.11, 0], [0.11, 0.63, 0], [0, 0, 0.42]]}, {"site": "B", "mean": 1.84, "tensor": [[1.76, -0.06, 0], [0.06, 1.76, 0], [0, 0, 2.01]]}, {"site": "S", "mean": -1.2, "tensor": [[-0.97, 0, 0], [0, -1.43, 0.56], [0, 0.51, -1.22]]}]}, "ground_state": {"method": "r²SCAN", "program": "dft", "energy_above_hull_meV_per_atom": 0, "magnetic_order": "none"}, "run_times": {"this_property": ["HSE06 single point (8 atoms, 36 k-points): 15 s on 16 vCPUs (AMD EPYC).", "HSE06 DFPT permittivity and Born charges with their ground state (8 atoms, 36 k-points, 144-point k-mesh for the field's response in a reduced basis, 3×3×3 k-mesh for the exact exchange in that response): 23 min on 16 vCPUs (Intel Xeon).", "Together these used 6.2 vCPU-hours."]}}